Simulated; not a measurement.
{"formula": "CmPSe4", "space_group": "P-1", "property": "refractive index and optical absorption", "method": {"name": "r²SCAN+rVV10 by independent particles, moved to HSE06's gap, without excitons, local fields, phonons or spin–orbit coupling", "program": "dft", "known_error": "We have no test on magnets, and in our tests on 54 other crystals with direct gaps over 1.2 eV, it missed the refractive index measured below the gap by 3% on average."}, "notes": ["In a magnet one shift for all transitions is crude, and those within an ion's own shell, which colour many such crystals, are missing. Local fields would lower the index and the absorption most for light polarised perpendicular to its layers. In our tests on four layered semiconductors, that index less the one within the layers was 0.2 to 0.6 too high, so a large birefringence may be half the real one, and a small one many times too small or of the wrong sign. If p, d or f levels of Cm form a band edge, spin–orbit coupling mixes them, which can brighten a weak or forbidden transition, though not one that parity forbids, and can shrink the spread between polarisations. r²SCAN+rVV10 misplaces the f levels of Cm, so the transitions from or to them are unreliable.", "The onsets share the error of HSE06's gap. We have no test on such magnets, and in our tests on four magnetic dioxides of actinides HSE06 missed the measured gap by 0.3 eV on average.", "Coordinates of k are in the reciprocal axes of the conventional cell.", "The remaining notes are on the crystal's structure and ground state.", "Nearly all the compounds of Cm from which the hull is built are copies of like elements' compounds, so a missing competing phase is likelier than usual.", "The gap in r²SCAN+rVV10 is typically 20 to 30% too narrow, by our tests.", "r²SCAN+rVV10 can choose the wrong magnetic order, or give one to a crystal that really has none."], "caution": "Some of these results are doubtful; see the notes after them.", "structure": {"cell": {"a": 6.857, "b": 6.722, "c": 7.219, "alpha": 87.32, "beta": 86.64, "gamma": 84.91}, "sites": [["Cm", "2i", 0.2166, 0.2085, 0.0642], ["P", "2i", 0.2411, 0.6985, 0.2085], ["Se", "2i", 0.0216, 0.0911, 0.7333], ["Se", "2i", 0.2364, 0.6263, 0.9097], ["Se", "2i", 0.2561, 0.4339, 0.3906], ["Se", "2i", 0.4828, 0.8898, 0.2487]], "relaxed_in": "r²SCAN+rVV10", "starting_structure": "a guess, made by putting other elements into another crystal's structure, with its cell estimated from like compounds, by learned potentials and a fit to DFT's volumes"}, "values": {"refractive_index_at_long_wavelengths": 2.58, "electronic_permittivity": 6.64, "refractive_index_at_589_nm": 2.82, "refractive_index_at_589_nm_by_polarisation": {"at 15° from c": 2.67, "at 7° from a": 2.84, "at 18° from b": 2.94}, "birefringence_at_long_wavelengths": 0.203, "birefringence_at_589_nm": 0.268, "abbe_number": null, "onset_of_direct_absorption_at_1_per_μm_eV": 2.46, "onset_above_band_gap_eV": 0.42, "onset_of_direct_absorption_at_10_per_μm_eV": 3.02, "direct_absorption_at_589_nm_per_μm": 0.32, "efficiency_of_an_ideal_solar_cell_0.5_μm_thick_by_direct_absorption_percent": 14.4}, "ground_state": {"method": "r²SCAN+rVV10", "program": "dft", "energy_above_hull_meV_per_atom": 0, "magnetic_order": "antiferromagnetic"}, "notes_on_the_results": {"notes": ["Every transition is moved up by 0.53 eV, which makes the least direct gap 2.07 eV, as in HSE06. The band gap in HSE06 is 2.04 eV, and without phonons nothing is absorbed between the two.", "The transition across r²SCAN+rVV10's least direct gap, at a point near k = (0, 0.09, 0.37), is weak: its Kane energy 2|p|²/m is 0.07 eV, as a mean over polarisations. The first transition at that point whose mean Kane energy is 1 eV or more lies 2.43 eV higher.", "Direct absorption that is under 1 per μm, but can still matter in a thick piece, begins at the least direct gap of 2.07 eV.", "Some polarisation reaches 1 per μm at 2.11 eV, and at 2.59 eV all of them do, a spread of 0.47 eV. The first polarisation lies at 32° from a and the last at 20° from c, 87° apart. In between, the strongest absorption falls back to 1.3 per μm, at 2.42 eV.", "Up to 9 eV, the mean ε₂, smoothed by 0.1 eV, has a peak of 9.4 at 7.1 eV.", "Light of 589 nm lies above the direct gap, so the index there is the real part of a complex one, which we haven't tested and which can change fast with the wavelength. The mean index rises by 0.2355 from 656 to 486 nm, for an Abbe number of 7.7, which doesn't count, since the crystal absorbs at or near those wavelengths.", "Sunlight (AM1.5G) offers 13.7 mA/cm² above the band gap of 2.04 eV, of which a film 500 nm thick on a mirror, with no reflection at its front, absorbs 9.0. With only the radiative loss of a perfect absorber with that gap, a film's efficiency would be 14.4%."]}, "run_times": {"this_property": ["HSE06 single point with band energies (12 atoms, 3×3×3 k-mesh, bands at 9 k-points, spin-polarised): 10 min on 16 vCPUs (Intel Xeon).", "r²SCAN+rVV10 single point with independent-particle optics, 2 runs (12 atoms, 128 k-points, spin-polarised): 3.5 min (1 k-point for the optics, 47 empty bands) and 51 min (84 empty bands, k·p interpolation between the k-points) on 16 vCPUs (Intel Xeon).", "Together these used 17 vCPU-hours."]}}